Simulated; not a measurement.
{"formula": "CuTaO3", "space_group": "Pnma", "property": "Seebeck coefficient against doping and temperature", "of": {"carriers": "electrons"}, "method": {"name": "Boltzmann equation at a constant relaxation time, on HSE06's bands with spin–orbit coupling, as our own script fitted them to its levels and r²SCAN's", "program": "The DFT code and BoltzTraP2 26.3.1", "known_error": "In our tests on 16 doped crystals with gaps under 1 eV in r²SCAN, it missed 66 measured coefficients by 20 μV/K in the median, and nine in ten by under 70."}, "notes": ["BoltzTraP2 interpolated the bands from 339 k-points that symmetry leaves distinct, and misses further points near the edges by about 1 meV.", "Each mass is that of one parabolic band with as many electrons and the same conductivity or Seebeck coefficient.", "The values without an axis are for grains of all orientations side by side.", "While one sign of carrier conducts, the coefficient depends on how the relaxation time changes with energy, and not on its length. The second set of values has scattering in proportion to the density of states, which in doped crystals missed measurements by more, nearly always falling short, and sometimes had the wrong sign.", "Doping only moves the Fermi level in the static crystal's bands, which is crude at 10²¹ per cm³. Phonon drag and polarons are left out, and whether the crystal can be so doped or so heated isn't calculated.", "The remaining notes are on the crystal's structure and ground state.", "r²SCAN binds monovalent Cu in oxides too weakly against divalent Cu and the metal, by about 0.1 eV for each Cu atom in our test against measurement. So it makes Cu₂O unstable against CuO and Cu, though the real one is stable.", "r²SCAN puts Cu's and Ag's filled d levels too high, so such a compound's gap is typically 0.8 to 1.5 eV too narrow, and can close.", "With spin–orbit coupling a gap in r²SCAN is usually too narrow, so it needn't be nearer the real one than the gap without."], "caution": "Some of these results are doubtful; see the notes after them.", "structure": {"cell": {"a": 5.602, "b": 7.701, "c": 5.2}, "sites": [["Cu", "4c", 0.07, 0.25, 0.4795], ["Ta", "4a", 0, 0, 0], ["O", "4c", 0.0209, 0.25, 0.1073], ["O", "8d", 0.2028, 0.0545, 0.6965]], "relaxed_in": "r²SCAN", "starting_structure": "a calculated one from the Open Quantum Materials Database"}, "values": {"net_doping_per_cm3": [1e+18, 1e+19, 1e+20, 1e+21], "seebeck_coefficient_microvolt_per_K": {"300 K": [-558, -369, -219, -85], "600 K": [-706, -508, -316, -137], "900 K": [-757, -558, -362, -171]}, "seebeck_coefficient_with_scattering_by_density_of_states_microvolt_per_K": {"300 K": [-407, -216, -78, -67], "600 K": [-574, -378, -204, -108], "900 K": [-671, -474, -286, -140]}, "seebeck_coefficient_by_axis_microvolt_per_K": {"a": {"300 K": [-541, -351, -206, -87], "600 K": [-700, -502, -312, -138], "900 K": [-755, -557, -361, -172]}, "b": {"300 K": [-619, -428, -254, -83], "600 K": [-722, -524, -326, -135], "900 K": [-761, -563, -364, -169]}, "c": {"300 K": [-545, -356, -209, -85], "600 K": [-700, -503, -312, -136], "900 K": [-754, -556, -360, -170]}}, "conductivity_over_relaxation_time_1e18_per_ohm_m_s": {"300 K": [0.039, 0.39, 3.8, 38], "600 K": [0.038, 0.38, 3.8, 37], "900 K": [0.037, 0.37, 3.7, 36]}, "conductivity_over_relaxation_time_by_axis_1e18_per_ohm_m_s": {"a": {"300 K": [0.055, 0.54, 5.0, 46], "600 K": [0.048, 0.48, 4.7, 45], "900 K": [0.045, 0.45, 4.5, 44]}, "b": {"300 K": [0.024, 0.25, 3.0, 35], "600 K": [0.032, 0.32, 3.3, 33], "900 K": [0.032, 0.32, 3.2, 32]}, "c": {"300 K": [0.039, 0.38, 3.6, 33], "600 K": [0.034, 0.34, 3.4, 33], "900 K": [0.033, 0.33, 3.3, 32]}}, "fermi_level_above_the_conduction_band_bottom_eV": {"300 K": [-0.08, -0.02, 0.06, 0.17], "600 K": [-0.25, -0.13, -0.01, 0.16], "900 K": [-0.45, -0.27, -0.08, 0.13]}, "conductivity_mass_in_electron_masses": {"300 K": [0.72, 0.72, 0.73, 0.74], "600 K": [0.74, 0.74, 0.74, 0.76], "900 K": [0.77, 0.77, 0.77, 0.79]}, "seebeck_mass_in_electron_masses": {"300 K": [1.7, 1.8, 2.4, 3.0], "600 K": [2.6, 2.6, 2.7, 2.7], "900 K": [2.6, 2.6, 2.6, 2.5]}, "highest_power_factor_over_relaxation_time_1e10_W_per_m_K2_s": {"300 K": 31, "600 K": 70, "900 K": 100}, "doping_at_that_power_factor_per_cm3": {"300 K": 5e+20, "600 K": 8e+20, "900 K": 1e+21}, "seebeck_coefficient_at_that_power_factor_microvolt_per_K": {"300 K": -121, "600 K": -154, "900 K": -171}, "gap_of_these_bands_eV": 2.03}, "ground_state": {"method": "r²SCAN", "program": "dft", "energy_above_hull_meV_per_atom": 102, "magnetic_order": "none"}, "notes_on_the_results": {"notes": ["The bands are r²SCAN's, corrected by a fit to HSE06's own levels at 40 k-points. Near the edges the fit misses a point that is left out of it by about 4 meV, on average.", "The bands have a gap of 2.03 eV, against a gap of 0.86 eV in r²SCAN with spin–orbit coupling.", "Within 0.3 eV of their bottom, the conduction bands have minima at Γ (one valley), at the zone-boundary point k = (0.5, 0, 0.5) (one valley, shared by 2 bands, 0.07 eV higher), at Γ (one valley, 0.08 eV higher), at the zone-boundary point k = (0, 0.5, 0) (one valley, 0.15 eV higher) and further off at other points. Here k is in the reciprocal axes of the conventional cell. Valleys with a barrier of under 15 meV between them count as one.", "The highest power factor is sought among the dopings of 10¹⁷ to 10²¹ per cm³ that give the coefficient the carriers' own sign, and leave the Fermi level within 0.5 eV of the gap. At 900 K it is still rising at one of those limits.", "The remaining notes are on the crystal's structure and ground state.", "Another structure of this formula, one from the Materials Project in space group C2/m, lies 60 meV per atom below the crystal."]}, "run_times": {"this_property": ["r²SCAN+SOC single point with band energies, 7 runs (20 atoms, 90 k-points): from 11 s (bands at 10 k-points) to 39 s (bands at 77 k-points) on 16 vCPUs (AMD EPYC), summing to 3.0 min.", "Gaussian-process model of a hybrid's correction to the bands, 3 runs: 2 to 3 s each on 4 vCPUs (AMD EPYC), summing to 7 s.", "HSE06+SOC single point with band energies, 5 runs (20 atoms, 24 k-points, bands at 6 k-points, light settings): 84 s to 2.0 min each on 32 vCPUs (Intel Xeon), summing to 9.0 min.", "BoltzTraP2, band interpolation and Boltzmann transport (20 atoms, 20 bands, 339 irreducible k-points): 7 s on 4 vCPUs (AMD EPYC).", "BoltzTraP2, band interpolation and search for valleys (20 atoms, 20 bands, 339 irreducible k-points): 3 s on 4 vCPUs (AMD EPYC).", "Together these used 5.6 vCPU-hours."]}}